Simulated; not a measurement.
{"formula": "Hf2NbBi", "space_group": "P4/mmm", "property": "plasma frequency and Fermi velocity", "method": {"name": "r²SCAN", "program": "The DFT code and BoltzTraP2 26.3.1", "known_error": "In our tests on 28 metals, its plasma frequencies missed the measured ones by 13% in the median and were mostly too high, most of all in the magnets Fe and FeSn, at 1.7 and 2.6 times the measured."}, "notes": ["BoltzTraP2 interpolated the bands from 220 irreducible k-points. The sums over the Fermi surface are at 300 K, without spin–orbit coupling. The plasma frequency is Drude's, unscreened. All electrons are taken to have one mean free path λ, which isn't calculated. Correlations that make electrons heavier are left out."], "values": {"plasma_frequency_eV": 4.29, "rms_fermi_velocity_1e5_m_per_s": 5.17, "resistivity_times_mean_free_path_1e-16_ohm_m2": 14.5, "lowest_plasma_frequency_eV": 3.78, "highest_plasma_frequency_eV": 5.16, "resistivity_times_mean_free_path_along_best_axis_1e-16_ohm_m2": 10.8, "resistivity_times_mean_free_path_along_worst_axis_1e-16_ohm_m2": 17.5}, "structure": {"cell": {"a": 3.672, "c": 6.365}, "sites": [["Hf", "2g", 0, 0, 0.2372], ["Nb", "1c", 0.5, 0.5, 0], ["Bi", "1d", 0.5, 0.5, 0.5]], "relaxed_in": "r²SCAN", "starting_structure": "a calculated one from the Open Quantum Materials Database"}, "ground_state": {"method": "r²SCAN", "program": "dft", "energy_above_hull_meV_per_atom": 0, "magnetic_order": "none"}, "notes_on_the_results": {"notes": ["The plasma frequency is 3.78 eV in the ab plane and 5.16 along c, with a root mean square of 4.29. On their own k-mesh, these sums have 0.56 states per eV and atom at the Fermi level.", "The resistivity times λ is 17.5 × 10⁻¹⁶ Ω m² in the ab plane and 10.8 along c, with a harmonic mean of 14.5."]}, "run_times": {"this_property": ["r²SCAN single point with band energies, 3 runs (4 atoms, 486 k-points): from 10 s (bands at 90 k-points) to 19 s (bands at 320 k-points) on 4 vCPUs (AMD EPYC), summing to 43 s.", "BoltzTraP2, band interpolation and Boltzmann transport, 2 runs (4 atoms): 4 s (3 bands, 90 irreducible k-points) and 4 s (4 bands, 220 irreducible k-points) on 4 vCPUs (AMD EPYC).", "Together these used 3.4 vCPU-minutes."]}}